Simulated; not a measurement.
{"formula": "Ba4GeP4", "space_group": "P-43n", "property": "refractive index and optical absorption", "method": {"name": "r²SCAN+rVV10 by independent particles, moved to HSE06's gap, without excitons, local fields, phonons or spin–orbit coupling", "program": "dft", "known_error": "In our tests on 54 crystals with direct gaps over 1.2 eV, it missed the refractive index measured below the gap by 3% on average, while Abbe numbers were about a quarter too high, and absorption near the edge was often only half the measured."}, "notes": ["The onsets share the error of HSE06's gap. In our tests on 150 semiconductors to which it gave 1 to 4 eV, HSE06 missed the measured gap by 0.3 eV on average, and was up to about 1 eV too narrow in ionic ones.", "Coordinates of k are in the reciprocal axes of the conventional cell.", "The remaining notes are on the crystal's structure and ground state.", "The gap in r²SCAN+rVV10 is typically 20 to 30% too narrow, by our tests."], "caution": "Some of these results are doubtful; see the notes after them.", "structure": {"cell": {"a": 13.096}, "sites": [["Ba", "8e", 0.1451, 0.1451, 0.1451], ["Ba", "24i", 0.0949, 0.3549, 0.8675], ["Ge", "2a", 0, 0, 0], ["Ge", "6c", 0.25, 0.5, 0], ["P", "8e", 0.3956, 0.3956, 0.3956], ["P", "24i", 0.1035, 0.3489, 0.6119]], "relaxed_in": "r²SCAN+rVV10", "starting_structure": "a calculated one from the Materials Project"}, "values": {"refractive_index_at_long_wavelengths": 2.83, "electronic_permittivity": 7.99, "refractive_index_at_589_nm": 3.51, "abbe_number": null, "onset_of_direct_absorption_at_1_per_μm_eV": 1.71, "onset_above_band_gap_eV": 0.04, "onset_of_direct_absorption_at_10_per_μm_eV": 2.04, "direct_absorption_at_589_nm_per_μm": 12, "efficiency_of_an_ideal_solar_cell_0.5_μm_thick_by_direct_absorption_percent": 27.9}, "ground_state": {"method": "r²SCAN+rVV10", "program": "dft", "energy_above_hull_meV_per_atom": 0, "magnetic_order": "none"}, "notes_on_the_results": {"notes": ["Every transition is moved up by 0.43 eV, which makes the least direct gap 1.68 eV, as in HSE06. That is also its band gap, to within 0.02 eV.", "The transition across r²SCAN+rVV10's least direct gap, at a point near k = (0.33, 0, 0), is weak: its Kane energy 2|p|²/m is 0.02 eV, as a mean over polarisations. That is summed over the 2 transitions within about 0.03 eV of the lowest. The first transition at that point whose mean Kane energy is 1 eV or more lies 0.77 eV higher.", "Up to 9 eV, the mean ε₂, smoothed, has peaks of 7.3 at 3.0 eV and 10 at 5.1 eV.", "Light of 589 nm lies above the direct gap, so the index there is the real part of a complex one, which we haven't tested and which can change fast with the wavelength. The index doesn't rise from 656 nm to 486, where it is 3.45 and 3.34, so it has no Abbe number.", "Sunlight (AM1.5G) offers 23.4 mA/cm² above the band gap of 1.67 eV, of which a film 500 nm thick on a mirror, with no reflection at its front, absorbs 22.2. With only the radiative loss of a perfect absorber with that gap, a film's efficiency would be 27.9%."]}, "run_times": {"this_property": ["HSE06 single point with band energies (72 atoms, 4 k-points, bands at 2 k-points): 2.4 min on 32 vCPUs (AMD EPYC).", "r²SCAN+rVV10 single point with independent-particle optics (72 atoms, 3×3×3 k-mesh, 547 empty bands): 38 min on 32 vCPUs (AMD EPYC).", "r²SCAN+rVV10 single point with independent-particle optics (72 atoms, 3×3×3 k-mesh, 1 k-point for the optics, 273 empty bands): 4.3 min on 16 vCPUs (AMD EPYC).", "Together these used 23 vCPU-hours."]}}